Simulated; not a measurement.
{"formula": "LaBiAl2O6", "space_group": "Imm2", "property": "piezoelectric response", "method": {"name": "r²SCAN, from the Berry phases and stresses of strained cells, the Born charges and the vibrations at Γ, at 0 K", "program": "dft", "known_error": "In our tests of r²SCAN on three crystals like wurtzite, d₃₃ was 2 to 20% from the measured one, and a soft crystal's coefficients, or those whose electrons' and atoms' parts largely cancel, can be much further off."}, "notes": ["The coefficients are the independent ones of one domain, in Voigt's notation, with x along a and y in the plane of a and b. e is for a held strain, and d for a free crystal. Both change sign in the inverted crystal.", "The values leave out spin–orbit coupling.", "The remaining notes are on the crystal's structure and ground state.", "With spin–orbit coupling a gap in r²SCAN is usually too narrow, so it needn't be nearer the real one than the gap without."], "values": {"largest_longitudinal_e_C_per_m2": 3.49, "largest_longitudinal_d_pC_per_N": 18.9, "largest_shear_d_pC_per_N": 38.1, "size_of_hydrostatic_d_pC_per_N": 13.3, "largest_longitudinal_g_mV_m_per_N": 35.0, "largest_thickness_coupling_k2_percent": 10.8, "largest_shear_thickness_coupling_k2_percent": 9.3, "largest_clamped_film_e31f_C_per_m2": 2.1, "largest_harvesting_figure_GPa": 7.7, "e_C_per_m2": {"e15": 2.39, "e24": 0.86, "e31": 1.94, "e32": 1.25, "e33": 3.04}, "d_pC_per_N": {"d15": 38.1, "d24": 5.7, "d31": 4.7, "d32": -1.5, "d33": 10.1}, "elastic_constants_GPa": {"C11": 353, "C12": 115, "C13": 44.3, "C22": 308, "C23": 116, "C33": 298, "C44": 150, "C55": 62.6, "C66": 146}}, "structure": {"cell": {"a": 5.377, "b": 7.542, "c": 5.423}, "sites": [["La", "2a", 0, 0, 0], ["Bi", "2b", 0, 0.5, 0.0525], ["Al", "4d", 0, 0.2464, 0.4907], ["O", "2a", 0, 0, 0.4446], ["O", "2b", 0, 0.5, 0.4931], ["O", "8e", 0.2455, 0.273, 0.2273]], "relaxed_in": "r²SCAN", "starting_structure": "a calculated one, made by putting other elements into a structure from the Materials Project or the Crystallography Open Database and relaxing it with the learned potential PET-OMat"}, "ground_state": {"method": "r²SCAN", "program": "dft", "energy_above_hull_meV_per_atom": 34, "magnetic_order": "none"}, "notes_on_the_results": {"notes": ["The longitudinal e is largest in size along (x, y, z) = (0.63, 0.00, 0.78), at +3.49 C/m². Of that, −0.10 comes from the electrons with the atoms held, and +3.59 from the atoms' shifts.", "A plate's most nearly longitudinal thickness vibration has a coupling k² of up to 10.8%, with the plate's normal along c. Along it, the static permittivity with the cell held is 28.9, and the stiffness against stretching is 298 GPa. A shear thickness vibration's k² is up to 9.3%, with the normal along a. Its motion is along (x, y, z) = (0.00, 0.00, 1.00), with an e of 2.39 C/m² in size and a stiffness at zero field of 62.6 GPa. The static permittivity along that normal is 100.", "In a film that its substrate holds in the plane, the transverse coefficient e₃₁,f, which is the charge on its faces for a stretch in the plane, is up to 2.10 C/m² in size, with the film's normal along (x, y, z) = (0.89, 0.23, 0.38). With that normal, e₃₁,f is −2.10 C/m² for a stretch along (x, y, z) = (−0.44, 0.34, 0.83), against −0.44 for one across that. Of the −2.10, −0.01 comes from the electrons with the atoms held, and −2.09 from the atoms' shifts. The harvesting figure e₃₁,f²/ε is up to 7.7 GPa, with the normal along c, where e₃₁,f is 1.48 C/m² in size and the film's relative permittivity is 32.4.", "In size, the largest longitudinal d is 18.9 pC/N, along (x, y, z) = (0.75, 0.00, 0.66). The largest voltage coefficient g of a plate with electrodes on its faces, which is d over the free crystal's permittivity, both along its normal, is 35.0 mV m/N, along (x, y, z) = (0.32, 0.00, 0.95). The largest shear coefficient of any cut is 38.1 pC/N in size, with the field along a, and the shear in a plane that contains the field. The hydrostatic coefficient, which is the polarisation that an equal pressure on all sides gives, is 13.3 pC/N in size. For a field along the polar axis, in whichever sense gives the larger result, the least of the three principal strain coefficients is −1.5 pC/N.", "The remaining notes are on the crystal's structure and ground state.", "The crystal's relaxation began in space group Cm with 10 atoms in the primitive cell, and ended within 0.03 Å of the higher symmetry of space group Imm2.", "Without spin–orbit coupling, a wide gap in r²SCAN of an oxide of Bi is typically within about 10% of the measured edge of absorption."]}, "run_times": {"this_property": ["r²SCAN DFPT Γ-point phonons, permittivity and Born charges with their ground state (10 atoms, 75 k-points, further k-points of its own for the field's response): 33 s on 16 vCPUs (Intel Xeon).", "r²SCAN DFPT Γ-point phonons with their ground state (10 atoms, 7×7×7 k-mesh): 71 s on 16 vCPUs (Intel Xeon).", "r²SCAN single point with Berry-phase polarisation, 9 runs (10 atoms, 5×5×5 k-mesh): 10 to 24 s each on 4 vCPUs, summing to 2.4 min.", "Together these used 37 vCPU-minutes."]}}